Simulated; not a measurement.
{"formula": "ZrAs2", "space_group": "P4/nmm", "property": "Bader charges", "method": {"name": "r²SCAN, with Bader's analysis of the density", "program": "our DFT code", "known_error": "In our tests on over 100 crystals, our DFT code's and VASP's mean charges of an element differed by 0.01 e in the median, and by about 0.3 e at most, in perchlorates, where our DFT code's match a calculation with all the electrons."}, "notes": ["Sites are numbered by element in the order of the structure's list, and are given only where an element's atoms differ by 0.05 e or more.", "A Bader charge is not an oxidation state: in a salt it's usually smaller, and in an alloy it also counts how the atoms share the space.", "Our own script averages the atoms' charges, and gives any maximum of the density on a bond between two like atoms of a non-metal or metalloid to those atoms.", "Electrons between the atoms, as in an electride, count as an atom's unless the density has a maximum there."], "values": {"mean_charges_e": {"Zr": 1.72, "As": -0.86}, "charges_of_unlike_sites_e": {"As1": -0.59, "As2": -1.13}, "mean_basin_volumes_Å3": {"Zr": 13.7, "As": 22.0}}, "structure": {"origin_choice": 2, "cell": {"a": 3.762, "c": 8.171}, "sites": [["Zr", "2c", 0.25, 0.25, 0.2688], ["As", "2a", 0.75, 0.25, 0], ["As", "2c", 0.25, 0.25, 0.619]], "relaxed_in": "r²SCAN", "starting_structure": "a calculated one from the Alexandria database"}, "ground_state": {"method": "r²SCAN", "program": "our DFT code", "energy_above_hull_meV_per_atom": 25, "magnetic_order": "none"}, "notes_on_the_results": {"notes": ["The remaining notes are on the crystal's structure and ground state.", "The crystal lies 25 meV per atom above another structure of this formula, a measured one (COD 1530914) in space group Pnma."]}, "run_times": {"this_property": ["Our DFT code, r²SCAN single point with Bader charges (6 atoms, 726 k-points): 14 s on 4 vCPUs (AMD EPYC)."]}}